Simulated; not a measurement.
{"formula": "La2N", "space_group": "R-3m", "property": "electric field gradients and quadrupole couplings", "method": {"name": "r²SCAN+rVV10", "program": "dft", "known_error": "These runs use the DFT code's usual PAW data, as the ground state did."}, "notes": ["The gradients are for atoms at rest. Vzz is the tensor's principal value of largest size. A coupling is the size of eQVzz/h, for the isotope's tabulated quadrupole moment Q (Stone, IAEA, INDC(NDS)-0833, 2021).", "The remaining notes are on the crystal's structure and ground state.", "r²SCAN+rVV10 can give a metal moments that are too large, or that the real one lacks, and can choose the wrong order."], "caution": "Some of these results are doubtful; see the notes after them.", "values": {"sites": {"La": {"Vzz_1e21_V_per_m2": -5.9, "asymmetry": 0.0, "isotope": "139La", "quadrupole_coupling_size_MHz": 29.4, "highest_NQR_line_MHz": 6.29}, "N": {"Vzz_1e21_V_per_m2": 0.03}}}, "structure": {"cell": {"a": 3.718, "c": 19.615}, "sites": [["La", "6c", 0, 0, 0.2614], ["N", "3a", 0, 0, 0]], "relaxed_in": "r²SCAN+rVV10", "starting_structure": "a calculated one from the Alexandria database"}, "ground_state": {"method": "r²SCAN+rVV10", "program": "dft", "energy_above_hull_meV_per_atom": null, "magnetic_order": "ferromagnetic"}, "notes_on_the_results": {"notes": ["At La, a coarser mesh of k-points may change the gradient by up to a quarter, or by 0.04 × 10²¹ V/m² where it is small.", "At N the asymmetry comes out as 0.00, with Vzz along c, and 14N's coupling and highest NQR line as 0.014 and 0.01 MHz. Only Vzz is given as a value, and it shows only that the gradient is near zero, since in a metal so small a one may be mostly the k-mesh's noise.", "The gradients are those of the magnetic state, whose order, uneven filling of the orbitals or slight distortion can give a site a gradient or an asymmetry that the structure's symmetry forbids. Where it makes a site's atoms differ, the largest is given. Vzz runs from −5.90 to −3.48 at La. An NQR line leaves out the hyperfine field of that order, which would split it.", "The remaining notes are on the crystal's structure and ground state.", "A distortion to a lower symmetry shifts atoms by up to 0.03 Å, which is averaged out in the structure that is given.", "We don't give the energy above the hull, which is in doubt."]}, "run_times": {"this_property": ["r²SCAN+rVV10 single point with electric field gradients (3 atoms, 13,500 k-points, spin-polarised): 11 min on 4 vCPUs (Intel Xeon).", "r²SCAN+rVV10 single point with electric field gradients on a coarser k-mesh as a check (3 atoms, 5,324 k-points, spin-polarised): 5.2 min on 4 vCPUs (Intel Xeon).", "Together these used 65 vCPU-minutes."]}}